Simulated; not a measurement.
{"formula": "Ba2BiFeS5", "space_group": "Pnma", "property": "relaxed structure and ground state", "method": {"name": "r²SCANh", "program": "dft", "in_general": "The crystal is relaxed with density functional theory in a plane-wave PAW code, using r²SCANh, a hybrid of r²SCAN with a tenth of exact exchange, with spin. DFT starts from a learned potential's guess (PET-MAD or PET-OMat) where that lies near the starting structure, and from the starting structure too where the guess goes far. A few collinear magnetic orders are tried wherever a moment survives, and the relaxation keeps the starting symmetry unless such an order lowers it. All this is at 0 K, for perfectly ordered crystals, without zero-point energy, spin–orbit coupling, a Hubbard U or long-range dispersion forces. Here r²SCAN relaxes each crystal first and searches its magnetic orders. r²SCANh then relaxes it again on a coarser k-mesh, and its energy is corrected to the usual mesh by the change that r²SCAN shows between the two. That leaves an error of about 2 meV per atom in an insulator, and up to 20 in a metal. Where both functionals give a crystal no moments and a gap of over 0.15 eV, and r²SCAN shows that the coarser mesh displaces its structure, that is corrected in the same way.", "caveats": ["Spin–orbit coupling, which is left out, may narrow this gap. In our tests on 266 insulators with bismuth, pooled over methods from PBE and r²SCAN to hybrids and G₀W₀, it took 0.45 eV off the gap in the median, and up to 1.7."]}, "structure": {"cell": {"a": 12.221, "b": 8.92, "c": 8.986}, "sites": [["Ba", "8d", 0.1768, 0.0085, 0.1168], ["Bi", "4c", 0.4831, 0.25, 0.9702], ["Fe", "4c", 0.4043, 0.25, 0.3252], ["S", "4c", 0.0039, 0.25, 0.9705], ["S", "4c", 0.2259, 0.25, 0.3818], ["S", "4c", 0.2878, 0.25, 0.8742], ["S", "8d", 0.0557, 0.5469, 0.6803]], "relaxed_in": "r²SCANh", "starting_structure": "a measured one from the Crystallography Open Database", "before_relaxation": {"space_group": "Pnma", "cell": {"a": 12.121, "b": 8.913, "c": 8.837}, "sites": [["Ba", "8d", 0.1774, 0.0089, 0.1166], ["Bi", "4c", 0.4827, 0.25, 0.9673], ["Fe", "4c", 0.4052, 0.25, 0.3279], ["S", "4c", 0.0054, 0.25, 0.963], ["S", "4c", 0.2249, 0.25, 0.3835], ["S", "4c", 0.2854, 0.25, 0.8737], ["S", "8d", 0.0552, 0.5457, 0.6815]]}}, "values": {"volume_Å3_per_atom": 27.21, "density_g_per_cm3": 4.75, "formation_energy_eV_per_atom": -1.484, "band_gap_eV": 2.18, "least_direct_gap_eV": 2.21, "magnetic_order": "antiferromagnetic", "net_spin_moment_μB_per_formula_unit": 0.0, "largest_atomic_spin_moment_μB": 3.62}, "measured": ["Measured at an unlisted temperature: a = 12.121 Å, b = 8.913 Å and c = 8.837 Å (Geng et al., Inorganic Chemistry, 2011; COD 4324723). The relaxed volume is 2.6% larger. In the measured cell, the relaxed fractional coordinates put every atom within 0.07 Å of its measured place."], "notes_on_the_results": {"notes": ["Relaxed Ba₂BiFeS₅: space group Pnma, 36 atoms in the primitive cell, 27.21 Å³ per atom, 4.75 g/cm³", "Neighbours: Ba has 8 S at 3.27 to 3.39 Å. Bi has 6 S (3 at 2.54 to 2.66 and 3 at 3.10 to 3.25 Å). Fe has 4 S (1 at 2.20, 1 at 2.24 and 2 at 2.28 Å) [FeS₄ tetrahedron]. S1 has 1 Fe at 2.20 Å and 4 Ba at 3.29 Å. S2 has 1 Fe at 2.24 Å, 1 Bi at 3.25 Å and 4 Ba (2 at 3.27 and 2 at 3.34 Å). S3 has 1 Bi at 2.54 Å and 4 Ba (2 at 3.29 and 2 at 3.35 Å). S4 has 1 Fe at 2.28 Å, 2 Bi at 2.66 and 3.10 Å and 2 Ba at 3.34 and 3.39 Å. The shortest Bi–Fe distance is 3.33 Å and Ba–Fe 3.63 Å.", "Formation energy: −1.484 eV per atom, from bcc Ba (space group Im-3m), rhombohedral Bi (space group R-3m), ferromagnetic bcc Fe (space group Im-3m) and orthorhombic S₈ (space group Fddd).", "Magnetism: antiferromagnetic, with no net moment. Spins are opposed in all of the Fe–Fe pairs at 5.94 Å and in half at 6.26 Å. The moments within atomic spheres, whose radii are about 0.4 of each atom's shortest bond and so grow with it, are Fe ±3.62, S1 ±0.17, S2 ±0.14, S4 ±0.13 μB. r²SCAN searched the magnetic orders from ten collinear starts, and its best with opposed spins was then relaxed in r²SCANh, as were parallel spins. In r²SCANh it lies 8.5 meV per Fe below them. In r²SCAN itself, the best order with opposed spins lies 11.9 meV per Fe below parallel spins.", "r²SCAN had relaxed the crystal to 27.16 Å³ per atom.", "Band gap (r²SCANh): 2.18 eV, indirect. The least direct gap is 2.21 eV. That is in the zone of the magnetic cell, which is twice as large as the crystal's primitive cell and folds its bands. Spin–orbit coupling, which is left out, may narrow this gap. In our tests on 266 insulators with bismuth, pooled over methods from PBE and r²SCAN to hybrids and G₀W₀, it took 0.45 eV off the gap in the median, and up to 1.7. On this structure r²SCAN's gap is 1.40 eV, and its least direct gap is 1.41 eV."]}, "run_times": {"this_calculation": ["The learned potential PET-OMat, first guess at the structure, which DFT may not use (36 atoms): 11 s on 4 vCPUs (AMD EPYC).", "r²SCAN single point, 15 runs (spin-polarised): from 27 s (36 atoms, 36 k-points) to 2.9 min (72 atoms, 24 k-points) on 16 vCPUs, summing to 13 min.", "r²SCAN single point, 5 runs (36 atoms): from 22 s (8 k-points, light settings) to 43 s (8 k-points, spin-polarised, light settings) on 4 vCPUs, summing to 2.9 min.", "r²SCAN relaxation (36 atoms, 18 k-points, spin-polarised, 6 steps): 35 s on 16 vCPUs (AMD EPYC).", "r²SCANh single point, 2 runs (spin-polarised): 45 s (36 atoms, 4 k-points) and 74 s (72 atoms, 2 k-points) on 32 vCPUs (AMD EPYC).", "PBEsol+U single point, 2 runs (spin-polarised): 30 s (36 atoms, 4 k-points) and 47 s (72 atoms, 2 k-points) on 4 vCPUs (Intel Xeon).", "r²SCANh single point, 2 runs (spin-polarised): 9.4 min (36 atoms, 4 k-points) and 35 min (72 atoms, 2 k-points) on 32 vCPUs (Intel Xeon).", "r²SCANh relaxation, 2 runs (spin-polarised): 58 s (36 atoms, 4 k-points, 5 steps) and 4.1 min (72 atoms, 2 k-points, 6 steps) on 32 vCPUs.", "r²SCAN single point with band energies, 3 runs (72 atoms, 24 k-points, spin-polarised): from 98 s (bands at 17 k-points) to 3.4 min (bands at 27 k-points) on 16 vCPUs, summing to 7.3 min.", "r²SCANh single point with band energies (72 atoms, 2 k-points, bands at 2 k-points, spin-polarised): 6.0 min on 32 vCPUs (Intel Xeon).", "Together these used 36 vCPU-hours."]}}